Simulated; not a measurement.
{"material": "Zn₀.₇₅Mg₀.₂₅S₀.₃₁₂₅Te₀.₆₈₇₅/In₀.₃₇₅Ga₀.₆₂₅As on InP(110)", "family": "junctions between semiconductors of different families", "design": {"substrate": "InP", "face": "110", "first": "Zn0.75Mg0.25S0.3125Te0.6875", "second": "In0.375Ga0.625As"}, "junction": "Zn₀.₇₅Mg₀.₂₅S₀.₃₁₂₅Te₀.₆₈₇₅/In₀.₃₇₅Ga₀.₆₂₅As on InP(110)", "substrate": "InP", "face": "110", "method": "VASP. Each layer is strained to the substrate's lattice and relaxed in r²SCAN+rVV10. Its band edges are HSE06's, plus the shift that spin–orbit coupling gives the valence edge in r²SCAN. A superlattice of the two, relaxed in r²SCAN, lines them up. An alloy's conduction edge is the centre of its lowest unfolded valley. Its valence edge comes from the centre of its cell's three top levels, split again by the standard three-band formula, with its parents' calculated splitting under this strain and the cell's own strength of spin–orbit coupling.", "check_against_measurements": {"summary": "Against 14 measured junctions between families, the barrier for holes missed by 0.38 eV on average and by up to 0.75. Ten have germanium or its tin alloy as one side, six of them from one laboratory, and all ten steps came out too large in size. Only two join a III–V to a II–VI, and both came out about 0.2 eV too small. The other two, with silicon and copper chloride, came out 0.6 eV too small, and silicon-rich layers were left out of these rules after that was seen. Ten were measured on (001), where the offset depends on the interface's make-up, and all were calculated on (110). Barriers for electrons missed by 0.34 on average, their changes were no better than predicting none, and the gaps weren't scored.", "properties": {"barrier for holes": {"bar": "missed, with values 0.38 eV off on average against a bar of 0.34, though its error in a change is 0.17 where predicting no change has 0.49", "least_change_taken_as_resolved": "0.65 eV"}}, "failed": {"barrier for electrons": "an error in a change of 0.34 eV, against a bar of 0.17 and 0.33 for predicting no change"}}, "limits": "The atoms are at rest and the interfaces abrupt. Each layer is taken as coherent and uniform, whether or not it could be grown so. This method's gaps are mostly too small, by up to about 0.3 eV in cubic III–V compounds, 0.5 in cubic II–VI ones and 0.9 in ZnO, so it can close a narrow gap that is really open. Real interfaces between families mix and dope each other, which is left out. Against the centre of the top levels in cells of 256 atoms, in r²SCAN without spin–orbit coupling, an alloy's valence edge was mostly within 0.04 eV, but up to 0.12 too low in alloys of very unlike anions, whose highest, partly localised level lay up to 0.18 above it. The small cell also mixes the valleys, so the conduction edge can lie 0.3 eV above the cell's lowest level, and is then uncertain by about 0.1.", "definition": "A barrier is the step in energy that a carrier meets in passing from the first layer into the second, as the mean of the superlattice's two interfaces. For electrons it is the second layer's conduction edge less the first's, and for holes the first layer's valence edge less the second's.", "barriers_eV": {"HSE06": {"electrons": -0.961, "holes": -0.582}, "HSE06 with spin–orbit coupling": {"electrons": -0.961, "holes": -0.448}}, "alignment_as_calculated": "of type I, with both carriers in the second layer, though its smaller barrier is near enough to zero for the method's error to change the type", "first_layer": {"material": "Zn0.75Mg0.25S0.3125Te0.6875", "cell": "one special quasirandom structure of 32 atoms", "unstrained_a_by_Vegards_law_A": 5.947, "mean_strain_in_plane_percent": -1.04, "strain_along_growth_axis_percent": 0.92, "mean_tensile_stress_in_plane_GPa": -1.0, "mean_bond_lengths_A": {"Mg–S": 2.497, "Mg–Te": 2.714, "Zn–S": 2.382, "Zn–Te": 2.623}, "band_gap_eV": {"HSE06": 2.192, "HSE06 with spin–orbit coupling": 1.985}, "HSE06_valleys_above_conduction_edge_eV": {"Γ": [0.0], "L": [1.06, 1.01, 0.79, 0.77], "X": [0.92, 0.9, 0.8], "Δ": [1.03, 1.01, 0.91]}, "splitting_of_top_two_valence_bands_from_its_parents_under_this_strain_eV": 0.073, "small_cells_own_highest_level_above_the_valence_edge_eV": 0.024, "structure_before_relaxing": {"cell_A": [[8.323, 0.0, 0.0], [0.0, 11.77, 0.0], [0.0, 0.0, 8.463]], "symbols": ["Zn", "S", "Zn", "Te", "Zn", "S", "Zn", "Te", "Zn", "Te", "Zn", "S", "Mg", "Te", "Zn", "Te", "Zn", "Te", "Mg", "S", "Zn", "S", "Mg", "Te", "Zn", "Te", "Zn", "Te", "Zn", "Te", "Mg", "Te"], "positions_A": [[0.0, 0.0, 1.058], [0.0, 1.471, 3.174], [2.081, 2.942, 3.174], [2.081, 4.414, 1.058], [0.0, 0.0, 5.29], [0.0, 1.471, 7.405], [2.081, 2.942, 7.405], [2.081, 4.414, 5.29], [0.0, 5.885, 1.058], [0.0, 7.356, 3.174], [2.081, 8.828, 3.174], [2.081, 10.299, 1.058], [0.0, 5.885, 5.29], [0.0, 7.356, 7.405], [2.081, 8.828, 7.405], [2.081, 10.299, 5.29], [4.161, 0.0, 1.058], [4.161, 1.471, 3.174], [6.242, 2.942, 3.174], [6.242, 4.414, 1.058], [4.161, 0.0, 5.29], [4.161, 1.471, 7.405], [6.242, 2.942, 7.405], [6.242, 4.414, 5.29], [4.161, 5.885, 1.058], [4.161, 7.356, 3.174], [6.242, 8.828, 3.174], [6.242, 10.299, 1.058], [4.161, 5.885, 5.29], [4.161, 7.356, 7.405], [6.242, 8.828, 7.405], [6.242, 10.299, 5.29]]}, "structure_after_relaxing": {"cell_A": [[8.323, 0.0, 0.0], [0.0, 11.77, 0.0], [0.0, 0.0, 8.488]], "symbols": ["Zn", "S", "Zn", "Te", "Zn", "S", "Zn", "Te", "Zn", "Te", "Zn", "S", "Mg", "Te", "Zn", "Te", "Zn", "Te", "Mg", "S", "Zn", "S", "Mg", "Te", "Zn", "Te", "Zn", "Te", "Zn", "Te", "Mg", "Te"], "positions_A": [[0.195, 0.11, 1.05], [0.093, 1.379, 3.121], [1.932, 2.795, 3.157], [2.049, 4.286, 1.047], [0.083, 0.272, 5.3], [0.073, 1.388, 7.487], [2.06, 2.653, 7.48], [2.062, 4.179, 5.344], [-0.148, 5.732, 1.048], [0.002, 7.455, 3.046], [2.107, 9.03, 2.972], [2.072, 10.416, 1.032], [-0.002, 5.92, 5.291], [0.083, 7.375, 7.545], [2.099, 9.008, 7.625], [2.086, 10.361, 5.324], [3.965, 0.029, 0.93], [4.117, 1.439, 3.128], [6.47, 2.884, 2.999], [6.269, 4.35, 1.034], [4.122, 0.211, 5.464], [4.075, 1.408, 7.502], [6.243, 2.714, 7.638], [6.172, 4.274, 5.353], [4.304, 5.685, 1.081], [4.149, 7.356, 3.134], [6.209, 8.968, 3.162], [6.255, 10.527, 1.084], [4.072, 5.833, 5.288], [4.089, 7.28, 7.479], [6.238, 8.924, 7.412], [6.276, 10.538, 5.251]]}}, "second_layer": {"material": "In0.375Ga0.625As", "cell": "one special quasirandom structure of 32 atoms", "unstrained_a_by_Vegards_law_A": 5.814, "mean_strain_in_plane_percent": 1.22, "strain_along_growth_axis_percent": -0.76, "mean_tensile_stress_in_plane_GPa": 1.6, "mean_bond_lengths_A": {"Ga–As": 2.481, "In–As": 2.622}, "band_gap_eV": {"HSE06": 0.649, "HSE06 with spin–orbit coupling": 0.575}, "HSE06_valleys_above_conduction_edge_eV": {"Γ": [0.0], "L": [0.73, 0.73, 0.92, 0.91], "X": [1.35, 1.35, 1.26], "Δ": [1.36, 1.36, 1.29]}, "splitting_of_top_two_valence_bands_from_its_parents_under_this_strain_eV": 0.097, "small_cells_own_highest_level_above_the_valence_edge_eV": 0.03, "structure_before_relaxing": {"cell_A": [[8.323, 0.0, 0.0], [0.0, 11.77, 0.0], [0.0, 0.0, 8.163]], "symbols": ["In", "As", "In", "As", "Ga", "As", "In", "As", "In", "As", "Ga", "As", "In", "As", "Ga", "As", "Ga", "As", "Ga", "As", "Ga", "As", "Ga", "As", "In", "As", "Ga", "As", "Ga", "As", "Ga", "As"], "positions_A": [[0.0, 0.0, 1.02], [0.0, 1.471, 3.061], [2.081, 2.942, 3.061], [2.081, 4.414, 1.02], [0.0, 0.0, 5.102], [0.0, 1.471, 7.142], [2.081, 2.942, 7.142], [2.081, 4.414, 5.102], [0.0, 5.885, 1.02], [0.0, 7.356, 3.061], [2.081, 8.828, 3.061], [2.081, 10.299, 1.02], [0.0, 5.885, 5.102], [0.0, 7.356, 7.142], [2.081, 8.828, 7.142], [2.081, 10.299, 5.102], [4.161, 0.0, 1.02], [4.161, 1.471, 3.061], [6.242, 2.942, 3.061], [6.242, 4.414, 1.02], [4.161, 0.0, 5.102], [4.161, 1.471, 7.142], [6.242, 2.942, 7.142], [6.242, 4.414, 5.102], [4.161, 5.885, 1.02], [4.161, 7.356, 3.061], [6.242, 8.828, 3.061], [6.242, 10.299, 1.02], [4.161, 5.885, 5.102], [4.161, 7.356, 7.142], [6.242, 8.828, 7.142], [6.242, 10.299, 5.102]]}, "structure_after_relaxing": {"cell_A": [[8.323, 0.0, 0.0], [0.0, 11.77, 0.0], [0.0, 0.0, 8.16]], "symbols": ["In", "As", "In", "As", "Ga", "As", "In", "As", "In", "As", "Ga", "As", "In", "As", "Ga", "As", "Ga", "As", "Ga", "As", "Ga", "As", "Ga", "As", "In", "As", "Ga", "As", "Ga", "As", "Ga", "As"], "positions_A": [[-0.027, -0.06, 1.02], [-0.095, 1.455, 3.163], [2.114, 2.88, 3.1], [2.072, 4.423, 1.02], [-0.038, -0.042, 5.1], [-0.095, 1.455, 7.037], [2.113, 2.881, 7.1], [2.187, 4.543, 5.1], [-0.049, 5.926, 1.02], [-0.009, 7.563, 3.06], [2.119, 8.88, 3.094], [2.19, 10.252, 1.02], [-0.04, 5.93, 5.1], [-0.008, 7.563, 7.14], [2.119, 8.88, 7.106], [2.081, 10.358, 5.1], [4.202, -0.072, 1.02], [4.25, 1.341, 3.06], [6.201, 2.873, 3.095], [6.236, 4.241, 1.02], [4.196, -0.059, 5.1], [4.25, 1.341, 7.14], [6.201, 2.873, 7.105], [6.132, 4.359, 5.1], [4.199, 5.918, 1.02], [4.18, 7.449, 3.16], [6.213, 8.87, 3.094], [6.143, 10.201, 1.02], [4.198, 5.934, 5.1], [4.18, 7.449, 7.04], [6.213, 8.87, 7.106], [6.242, 10.307, 5.1]]}}, "superlattice_before_relaxing": {"cell_A": [[8.323, 0.0, 0.0], [0.0, 11.77, 0.0], [0.0, 0.0, 33.296]], "symbols": ["Zn", "S", "Zn", "Te", "Zn", "S", "Zn", "Te", "Zn", "Te", "Zn", "S", "Mg", "Te", "Zn", "Te", "Zn", "Te", "Mg", "S", "Zn", "S", "Mg", "Te", "Zn", "Te", "Zn", "Te", "Zn", "Te", "Mg", "Te", "Zn", "S", "Zn", "Te", "Zn", "S", "Zn", "Te", "Zn", "Te", "Zn", "S", "Mg", "Te", "Zn", "Te", "Zn", "Te", "Mg", "S", "Zn", "S", "Mg", "Te", "Zn", "Te", "Zn", "Te", "Zn", "Te", "Mg", "Te", "In", "As", "In", "As", "Ga", "As", "In", "As", "In", "As", "Ga", "As", "In", "As", "Ga", "As", "Ga", "As", "Ga", "As", "Ga", "As", "Ga", "As", "In", "As", "Ga", "As", "Ga", "As", "Ga", "As", "In", "As", "In", "As", "Ga", "As", "In", "As", "In", "As", "Ga", "As", "In", "As", "Ga", "As", "Ga", "As", "Ga", "As", "Ga", "As", "Ga", "As", "In", "As", "Ga", "As", "Ga", "As", "Ga", "As"], "positions_A": [[0.195, 0.11, 1.05], [0.093, 1.379, 3.121], [1.932, 2.795, 3.157], [2.049, 4.286, 1.047], [0.083, 0.272, 5.3], [0.073, 1.388, 7.487], [2.06, 2.653, 7.48], [2.062, 4.179, 5.344], [8.175, 5.732, 1.048], [0.002, 7.455, 3.046], [2.107, 9.03, 2.972], [2.072, 10.416, 1.032], [8.32, 5.92, 5.291], [0.083, 7.375, 7.545], [2.099, 9.008, 7.625], [2.086, 10.361, 5.324], [3.965, 0.029, 0.93], [4.117, 1.439, 3.128], [6.47, 2.884, 2.999], [6.269, 4.35, 1.034], [4.122, 0.211, 5.464], [4.075, 1.408, 7.502], [6.243, 2.714, 7.638], [6.172, 4.274, 5.353], [4.304, 5.685, 1.081], [4.149, 7.356, 3.134], [6.209, 8.968, 3.162], [6.255, 10.527, 1.084], [4.072, 5.833, 5.288], [4.089, 7.28, 7.479], [6.238, 8.924, 7.412], [6.276, 10.538, 5.251], [0.195, 0.11, 9.538], [0.093, 1.379, 11.609], [1.932, 2.795, 11.645], [2.049, 4.286, 9.535], [0.083, 0.272, 13.789], [0.073, 1.388, 15.975], [2.06, 2.653, 15.968], [2.062, 4.179, 13.832], [8.175, 5.732, 9.536], [0.002, 7.455, 11.534], [2.107, 9.03, 11.46], [2.072, 10.416, 9.52], [8.32, 5.92, 13.779], [0.083, 7.375, 16.033], [2.099, 9.008, 16.113], [2.086, 10.361, 13.812], [3.965, 0.029, 9.418], [4.117, 1.439, 11.616], [6.47, 2.884, 11.487], [6.269, 4.35, 9.522], [4.122, 0.211, 13.952], [4.075, 1.408, 15.99], [6.243, 2.714, 16.126], [6.172, 4.274, 13.841], [4.304, 5.685, 9.569], [4.149, 7.356, 11.622], [6.209, 8.968, 11.65], [6.255, 10.527, 9.572], [4.072, 5.833, 13.776], [4.089, 7.28, 15.967], [6.238, 8.924, 15.9], [6.276, 10.538, 13.739], [8.295, 11.71, 17.996], [8.228, 1.455, 20.139], [2.114, 2.88, 20.076], [2.072, 4.423, 17.996], [8.285, 11.728, 22.076], [8.228, 1.455, 24.013], [2.113, 2.881, 24.076], [2.187, 4.543, 22.076], [8.274, 5.926, 17.996], [8.314, 7.563, 20.036], [2.119, 8.88, 20.07], [2.19, 10.252, 17.996], [8.283, 5.93, 22.076], [8.314, 7.563, 24.116], [2.119, 8.88, 24.082], [2.081, 10.358, 22.076], [4.202, 11.698, 17.996], [4.25, 1.341, 20.036], [6.201, 2.873, 20.071], [6.236, 4.241, 17.996], [4.196, 11.711, 22.076], [4.25, 1.341, 24.116], [6.201, 2.873, 24.081], [6.132, 4.359, 22.076], [4.199, 5.918, 17.996], [4.18, 7.449, 20.136], [6.213, 8.87, 20.07], [6.143, 10.201, 17.996], [4.198, 5.934, 22.076], [4.18, 7.449, 24.016], [6.213, 8.87, 24.082], [6.242, 10.307, 22.076], [8.295, 11.71, 26.156], [8.228, 1.455, 28.299], [2.114, 2.88, 28.235], [2.072, 4.423, 26.156], [8.285, 11.728, 30.236], [8.228, 1.455, 32.173], [2.113, 2.881, 32.236], [2.187, 4.543, 30.236], [8.274, 5.926, 26.156], [8.314, 7.563, 28.196], [2.119, 8.88, 28.23], [2.19, 10.252, 26.156], [8.283, 5.93, 30.236], [8.314, 7.563, 32.276], [2.119, 8.88, 32.242], [2.081, 10.358, 30.236], [4.202, 11.698, 26.156], [4.25, 1.341, 28.196], [6.201, 2.873, 28.23], [6.236, 4.241, 26.156], [4.196, 11.711, 30.236], [4.25, 1.341, 32.276], [6.201, 2.873, 32.241], [6.132, 4.359, 30.236], [4.199, 5.918, 26.156], [4.18, 7.449, 28.296], [6.213, 8.87, 28.23], [6.143, 10.201, 26.156], [4.198, 5.934, 30.236], [4.18, 7.449, 32.176], [6.213, 8.87, 32.242], [6.242, 10.307, 30.236]]}, "superlattice_after_relaxing": {"cell_A": [[8.323, 0.0, 0.0], [0.0, 11.77, 0.0], [0.0, 0.0, 33.296]], "symbols": ["Zn", "S", "Zn", "Te", "Zn", "S", "Zn", "Te", "Zn", "Te", "Zn", "S", "Mg", "Te", "Zn", "Te", "Zn", "Te", "Mg", "S", "Zn", "S", "Mg", "Te", "Zn", "Te", "Zn", "Te", "Zn", "Te", "Mg", "Te", "Zn", "S", "Zn", "Te", "Zn", "S", "Zn", "Te", "Zn", "Te", "Zn", "S", "Mg", "Te", "Zn", "Te", "Zn", "Te", "Mg", "S", "Zn", "S", "Mg", "Te", "Zn", "Te", "Zn", "Te", "Zn", "Te", "Mg", "Te", "In", "As", "In", "As", "Ga", "As", "In", "As", "In", "As", "Ga", "As", "In", "As", "Ga", "As", "Ga", "As", "Ga", "As", "Ga", "As", "Ga", "As", "In", "As", "Ga", "As", "Ga", "As", "Ga", "As", "In", "As", "In", "As", "Ga", "As", "In", "As", "In", "As", "Ga", "As", "In", "As", "Ga", "As", "Ga", "As", "Ga", "As", "Ga", "As", "Ga", "As", "In", "As", "Ga", "As", "Ga", "As", "Ga", "As"], "positions_A": [[0.141, 0.059, 1.085], [0.069, 1.364, 3.108], [1.932, 2.763, 3.094], [2.043, 4.502, 1.142], [0.083, 0.271, 5.285], [0.079, 1.368, 7.459], [2.074, 2.628, 7.469], [2.077, 4.114, 5.314], [8.132, 5.927, 0.892], [0.001, 7.426, 3.061], [2.105, 8.997, 2.949], [2.05, 10.317, 0.968], [8.328, 5.84, 5.262], [0.075, 7.338, 7.49], [2.102, 8.963, 7.549], [2.088, 10.36, 5.276], [3.976, -0.068, 0.899], [4.12, 1.395, 3.06], [6.451, 2.876, 2.816], [6.259, 4.413, 0.858], [4.124, 0.215, 5.427], [4.092, 1.383, 7.482], [6.253, 2.685, 7.557], [6.181, 4.199, 5.232], [4.341, 5.888, 0.92], [4.154, 7.337, 3.131], [6.213, 8.91, 3.176], [6.236, 10.346, 1.013], [4.085, 5.764, 5.234], [4.091, 7.234, 7.409], [6.226, 8.885, 7.348], [6.276, 10.54, 5.212], [0.195, 0.056, 9.48], [0.086, 1.347, 11.524], [1.94, 2.742, 11.607], [2.056, 4.261, 9.514], [0.085, 0.227, 13.67], [0.087, 1.368, 15.817], [2.099, 2.657, 16.03], [2.077, 4.099, 13.814], [8.177, 5.712, 9.497], [0.014, 7.401, 11.515], [2.112, 8.99, 11.388], [2.083, 10.372, 9.45], [8.34, 5.849, 13.752], [0.068, 7.419, 15.939], [2.143, 8.994, 16.02], [2.085, 10.325, 13.713], [3.985, -0.015, 9.392], [4.128, 1.385, 11.603], [6.459, 2.845, 11.399], [6.276, 4.316, 9.442], [4.13, 0.134, 13.952], [4.094, 1.299, 16.054], [6.244, 2.599, 16.025], [6.194, 4.206, 13.769], [4.314, 5.655, 9.504], [4.155, 7.312, 11.554], [6.218, 8.912, 11.633], [6.263, 10.458, 9.537], [4.086, 5.734, 13.659], [4.101, 7.27, 15.779], [6.196, 8.966, 15.972], [6.29, 10.481, 13.731], [8.324, 11.757, 18.05], [8.223, 1.511, 20.196], [2.104, 2.929, 20.116], [2.077, 4.223, 17.884], [8.277, 11.746, 22.112], [8.224, 1.49, 24.052], [2.107, 2.927, 24.075], [2.176, 4.619, 22.092], [8.313, 5.74, 18.175], [8.316, 7.591, 20.039], [2.111, 8.927, 20.104], [2.196, 10.321, 18.047], [8.269, 6.003, 22.124], [8.311, 7.607, 24.177], [2.112, 8.923, 24.152], [2.076, 10.378, 22.133], [4.162, 11.772, 18.115], [4.24, 1.419, 20.13], [6.199, 2.932, 20.192], [6.241, 4.17, 18.098], [4.193, 11.728, 22.119], [4.244, 1.384, 24.144], [6.198, 2.914, 24.149], [6.128, 4.424, 22.173], [4.168, 5.743, 18.152], [4.171, 7.482, 20.14], [6.211, 8.935, 20.08], [6.124, 10.35, 18.075], [4.194, 6.005, 22.125], [4.174, 7.494, 24.082], [6.211, 8.908, 24.137], [6.237, 10.318, 22.124], [8.297, 11.77, 26.225], [8.228, 1.488, 28.399], [2.114, 2.915, 28.257], [2.069, 4.45, 26.174], [8.273, 11.777, 30.369], [8.233, 1.454, 32.369], [2.087, 2.883, 32.16], [2.186, 4.608, 30.233], [8.275, 5.959, 26.207], [8.314, 7.618, 28.232], [2.118, 8.935, 28.298], [2.187, 10.306, 26.221], [8.289, 5.985, 30.266], [8.309, 7.51, 32.375], [2.079, 8.861, 32.29], [2.082, 10.403, 30.33], [4.198, 11.748, 26.185], [4.249, 1.376, 28.224], [6.199, 2.906, 28.287], [6.235, 4.278, 26.223], [4.204, 11.776, 30.28], [4.239, 1.422, 32.285], [6.222, 2.913, 32.234], [6.136, 4.423, 30.27], [4.192, 5.951, 26.219], [4.182, 7.5, 28.352], [6.214, 8.926, 28.244], [6.144, 10.262, 26.186], [4.189, 6.01, 30.318], [4.175, 7.433, 32.331], [6.236, 8.804, 32.161], [6.237, 10.346, 30.253]]}, "run_times": ["r²SCAN+rVV10 relaxation of a strained layer in VASP, 2 runs (32 atoms): 1,123 to 6,359 s each on 16 vCPUs (AMD EPYC).", "r²SCAN and HSE06 levels of a strained layer in VASP, 2 runs (32 atoms): 2,313 to 2,448 s each on 16 vCPUs (AMD EPYC, Intel Xeon).", "r²SCAN levels of a strained layer, without and with spin–orbit coupling, in VASP, 2 runs (32 atoms): 653 to 753 s each on 16 vCPUs (AMD EPYC, Intel Xeon).", "r²SCAN relaxation of the superlattice in VASP (128 atoms): 3,352 s on 60 vCPUs (Intel Xeon)."]}